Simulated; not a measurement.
{"formula": "Sc2Pd5Al", "space_group": "Pbam", "property": "Bader charges", "method": {"name": "r²SCAN, with Bader's analysis of the density", "program": "our DFT code", "known_error": "In our tests on over 100 crystals, our DFT code's and VASP's mean charges of an element differed by 0.01 e in the median, and by about 0.3 e at most, in perchlorates, where our DFT code's match a calculation with all the electrons."}, "notes": ["Sites are numbered by element in the order of the structure's list, and are given only where an element's atoms differ by 0.05 e or more.", "A Bader charge is not an oxidation state: in a salt it's usually smaller, and in an alloy it also counts how the atoms share the space.", "Our own script averages the atoms' charges, and gives any maximum of the density on a bond between two like atoms of a non-metal or metalloid to those atoms.", "Electrons between the atoms, as in an electride, count as an atom's unless the density has a maximum there."], "values": {"mean_charges_e": {"Sc": 1.66, "Pd": -0.99, "Al": 1.64}, "charges_of_unlike_sites_e": {"Pd1": -0.92, "Pd2": -1.18, "Pd3": -0.83}, "mean_basin_volumes_Å3": {"Sc": 9.8, "Pd": 19.8, "Al": 7.7}}, "structure": {"cell": {"a": 5.587, "b": 10.922, "c": 4.135}, "sites": [["Sc", "4g", 0.1786, 0.1416, 0], ["Pd", "2b", 0, 0, 0.5], ["Pd", "4g", 0.1834, 0.3948, 0], ["Pd", "4h", 0.0715, 0.7446, 0.5], ["Al", "2d", 0, 0.5, 0.5]], "relaxed_in": "r²SCAN", "starting_structure": "a calculated one from the Alexandria database"}, "ground_state": {"method": "r²SCAN", "program": "our DFT code", "energy_above_hull_meV_per_atom": 0, "magnetic_order": "none"}, "run_times": {"this_property": ["Our DFT code, r²SCAN single point with Bader charges (16 atoms, 378 k-points): 26 s on 16 vCPUs (Intel Xeon)."]}}